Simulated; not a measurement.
{"formula": "CaZnSn", "space_group": "P6_3mc", "property": "orbital make-up of the electronic states", "method": {"name": "r²SCAN, with Löwdin's projections of the states", "program": "our DFT code", "known_error": "In our tests on 61 crystals, our DFT code and VASP agreed within 0.05 eV on a centre and 1 point on a share nine times in ten, but another choice of orbitals often changes a share by 10 to 60% of itself, and typically moves a centre by 0.1 eV, or by 0.3 for an early metal's d and 0.7 for a metal's p."}, "notes": ["Our DFT code projects the states on free atoms' orbitals, made orthogonal by Löwdin's method, and our own script averages over energy, so counts and shares are approximate.", "A shell's centre is the mean energy of the middle 80% of its filled states, over all its element's atoms, and its marks are the means around their 10% and 90% points. Its count includes its share of the bonds, so a formally empty shell has one too.", "In our tests against measurement (in arXiv:1505.05245 and arXiv:2007.11150), r²SCAN put the d states of Zn and Cd 1.6 to 3.2 eV too high.", "Energies are from the Fermi level, and states are counted down to −17 eV. A shell may have gaps between its marks, so its centre is a mean and needn't be a level. Weight in a distant band can pull a mark far out, and the centre too.", "Densities of states are of both spins, and are converged to about 5%, except beside narrow peaks and in dips. Those at the Fermi level are averaged over about 0.1 eV, so beside a steep edge they take in its tail.", "The rest of the states lies in shells that aren't named, such as most elements' outer s, or in no orbital, as between the atoms. Most metals' empty p shells aren't projected on, so their neighbours' counts and shares take in part of that weight.", "The empty d shell of Ca is projected on for the shares, and not for the counts.", "The d shell of Ca is wide enough to take in part of the neighbours' states, so its weight at the Fermi level can be too high.", "These states are calculated without spin–orbit coupling, which would split Sn 5p."], "structure": {"cell": {"a": 4.644, "c": 7.58}, "sites": [["Ca", "2a", 0, 0, 0], ["Zn", "2b", "1/3", "2/3", 0.1885], ["Sn", "2b", "1/3", "2/3", 0.7804]], "relaxed_in": "r²SCAN", "starting_structure": "a measured one from the Crystallography Open Database"}, "values": {"filled_shells": {"Zn 3d": {"electrons_per_atom": 10.0, "centre_eV": -7.95, "lower_mark_eV": -8.2, "upper_mark_eV": -7.7}, "Sn 5s": {"electrons_per_atom": 1.7, "centre_eV": -7.94, "lower_mark_eV": -9.2, "upper_mark_eV": -4.3}, "Sn 5p": {"electrons_per_atom": 4.2, "centre_eV": -2.61, "lower_mark_eV": -5.3, "upper_mark_eV": -1.2}}, "states_at_the_fermi_level_per_eV_per_atom": 0.085, "mean_states_per_eV_per_atom_in_ranges_from_the_fermi_level": {"−1.5 to 0 eV": 0.23, "−0.3 to 0 eV": 0.055, "0 to 0.3 eV": 0.12, "0 to 1.5 eV": 0.44}, "shares_at_the_fermi_level_percent": {"Ca 3d": 40, "Sn 5p": 32, "Sn 5s": 1, "Zn 3d": 1, "the rest": 25}, "states_at_the_fermi_level_per_eV_per_atom_of_its_element": {"Ca 3d": 0.1, "Zn 3d": 0.003, "Sn 5s": 0.004, "Sn 5p": 0.082}}, "ground_state": {"method": "r²SCAN", "program": "our DFT code", "energy_above_hull_meV_per_atom": 0, "magnetic_order": "none"}, "notes_on_the_results": {"notes": ["Within 1.5 eV of the Fermi level the density of states, per eV and atom and averaged over about 0.1 eV, is highest (0.77) at +0.90 eV. Within 1.5 eV of the Fermi level it is lowest (0.051) at −0.20 eV."]}, "run_times": {"this_property": ["Our DFT code, r²SCAN single point with density of states, 2 runs (6 atoms, 405 k-points, 2,304-point k-mesh for the density of states): 38 to 51 s each on 4 vCPUs (Intel Xeon).", "Of these, the runs added for the analysis of the shells used 2.5 vCPU-minutes.", "Of these, the runs added for the analysis of the Fermi level used 3.4 vCPU-minutes."]}}